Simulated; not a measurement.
{"property": "binding energies and charge levels of a defect pair", "host": "zinc-blende InP", "formula": "InP", "space_group": "F-43m", "defect": "Be on a site of In next to O on a site of P", "symbol": "Be_In–O_P", "method": "The defects' values and the gaps are calculated by DFT, and not measured. The main ones are the hybrid HSE06's, with r²SCAN's beside them where those were obtained. The program is the DFT code, a plane-wave PAW code, at 420 eV, with one mean-value k-point in each supercell. In every functional the cell is held at r²SCAN's lattice, and the host's sites and the distances between them are r²SCAN's. At each charge r²SCAN relaxed many starts in the small cell (sites, bonds made or broken, spins and random moves), and the best of those in the main cell. HSE06 then relaxed the best few at the charges that might be stable, with further starts where a carrier might settle on one atom. In the main cell the lowest states' energies add r²SCAN's change from that k-point to a 2×2×2 mesh. Charged cells have Kumagai and Oba's correction (Phys. Rev. B 89, 195205), by our own code, with the static permittivity. Band edges are the perfect crystal's in the same functional, a hybrid's from a coarse mesh plus r²SCAN's change to a fine one, and they aren't shifted to the measured gap. As a check of the size, r²SCAN's lowest structures were relaxed again in the large cell. There is no spin–orbit coupling, dispersion term or vibrational energy. Each run's spin is collinear and fixed. Open shells with no net spin were tried only on dangling bonds in a covalent crystal, or where some moments had turned over by themselves. Holes on separate anions were mostly tried only with parallel spins, so their net spin is undecided.", "known_error": "Against 60 measured levels of pairs, most of them in Si and none a deep one in an oxide, this method's HSE06 missed by 0.09 eV on average and by at most 0.42, so close levels or spins may be in the wrong order, and 14 of the 60 came out metastable or at or beyond a band's edge. Against 18 measured binding energies HSE06 missed by 0.21 eV on average and by at most 0.74, nearly always binding too strongly. Other functionals' values weren't checked against measurements. Levels in wide-gap oxides and nitrides are probably less sure, since they move with the share of exact exchange. The large cell moved about 95% of r²SCAN's levels and bindings by 0.09 eV or less, though it tends to move a layered host's further. Searching 61 defects again, with three times the random moves, found a lower state in HSE06 for 5 of them, by 0.2 to 0.5 eV, and at 7 of 183 stable charges.", "definitions": "The two parts are nearest neighbours of their kinds of site, and an interstitial lies beside its partner or on an atom beside it. A binding energy is the separate parts' energy less the pair's, so it's positive where they attract. At a fixed charge the parts share it in the cheapest way that their counted states allow, which may leave a hole (h⁺) or an electron (e⁻) to the crystal. At a given Fermi level each has its own stable charge, and electrons come and go at that level. A neutral defect is the lowest of its neutral state and its charged ones with their carriers given to the crystal, at the band's edge or self-trapped. Each charge has the lowest sites, shape and spin that were found for it, so a level may join states on unlike sites. Levels are thermodynamic. Stable charges, structures and unlabelled values are HSE06's. A level at or just beyond an edge is of a localised state, and may lie inside the real gap, above all where HSE06's is too narrow. Another functional's values are for the same charges, from its own valence band, and may lie outside its own gap. They're left out where no such state was obtained in it, or its lowest isn't counted. A state isn't counted if a carrier has over 30% of its weight spread on the far half of the atoms, so shallow, hydrogen-like levels are missing, and such a donor or acceptor shows as charged across the gap. Nor is one in which the host breaks down at an extreme charge, by joining its anions with more holes than the parts bring or by further atoms leaving their sites, though most that have a milder charge's shape do count, as do most pairs with v_O at +2. Such states weren't searched in full. A state's energy is its cell's less the perfect cell's, with its electrons exchanged at the valence band's top and no reservoir for its atoms. Its nearest atoms are in Å from its middle. An atom's moment is the spin in its share of the cell, which can be a neighbour's dangling bond's. A small v is a vacancy.", "notes_with_values_in_HSE06_unless_they_name_another_method": [], "band_gap_eV": {"HSE06": 1.35, "r2SCAN": 1.03}, "binding_energies": {"at_fixed_charge": [{"reaction": "Be_In(-1) + O_P(+1) + 2 h⁺ → Be_In–O_P(+2)", "binding_eV": {"HSE06": 1.36}}, {"reaction": "Be_In(-1) + O_P(+1) → Be_In–O_P(0)", "binding_eV": {"HSE06": 0.75, "r2SCAN": 0.63, "r2SCAN_in_the_large_cell": 0.62}}], "by_fermi_level_in_HSE06": [{"fermi_level": "the valence band's top", "reaction": "Be_In(-1) + O_P(+1) → Be_In–O_P(+2) + 2 e⁻", "binding_eV": {"HSE06": 1.36}}, {"fermi_level": "mid-gap", "reaction": "Be_In(-1) + O_P(+1) → Be_In–O_P(0)", "binding_eV": {"HSE06": 0.75}}, {"fermi_level": "the conduction band's bottom", "reaction": "Be_In(-1) + O_P(0) → Be_In–O_P(0) + e⁻", "binding_eV": {"HSE06": 0.54}}], "between_neutral_defects_in_HSE06": {"binding_eV": {"HSE06": 1.89}, "with_their_carriers_in_the_crystal": ["Be_In(-1)"]}, "further_apart_in_r2SCAN": {"charge": 0, "about": "Some pairings beyond nearest neighbours, on the nearest pair's kinds of site, each relaxed once at its spin, with no search. A negative energy means that it's bound more strongly.", "pairings": [{"sites_apart_Å": 4.9, "energy_above_the_nearest_pair_eV": {"r2SCAN": 0.37}}]}}, "stable_charges_in_HSE06": [2, 0], "charge_transition_levels": [{"transition": "(+2/0)", "above_valence_band_eV": {"HSE06": 0.31, "r2SCAN": -0.11, "r2SCAN_in_the_large_cell": -0.12}, "below_conduction_band_in_HSE06_eV": 1.04}], "levels_of_metastable_charges_between": [{"transition": "(+2/+1)", "above_valence_band_eV": {"HSE06": 0.83, "r2SCAN": 0.47}, "below_conduction_band_in_HSE06_eV": 0.52}], "parts_alone": {"Be_In": {"stable_charges_in_HSE06": [-1], "charge_transition_levels": []}, "O_P": {"stable_charges_in_HSE06": [1, 0], "charge_transition_levels": [{"transition": "(+1/0)", "above_valence_band_eV": {"HSE06": 1.14, "r2SCAN": 0.87, "r2SCAN_in_the_large_cell": 0.86}, "below_conduction_band_in_HSE06_eV": 0.21}], "levels_at_or_just_beyond_an_edge_in_HSE06": [{"transition": "(0/-1)", "above_valence_band_eV": {"HSE06": 1.43, "r2SCAN": 1.14, "r2SCAN_in_the_large_cell": 1.12}, "below_conduction_band_in_HSE06_eV": -0.08}]}}, "states": [{"method": "HSE06, with r²SCAN's change to the finer mesh in its energy", "charge": 2, "stable_for_fermi_levels_eV": [0.0, 0.31], "net_spin_μB": 0, "structure": "One Be lies 0.56 Å from a 4-fold site of In, with 1 O at 1.49 Å and 2 P at 2.16 Å. One O lies between the sites, with 1 Be at 1.49 Å and 1 P at 1.60 Å. A 4-fold site of P is empty, 3.04 Å from the Be and 2.87 Å from the O. Those two atoms are 1.49 Å apart.", "energy_eV": {"HSE06": 5699.011}, "of_which_Kumagai_Oba_correction_eV": 0.189, "nearest_atoms": ["Be 1.13 -0.42 0.42", "O -0.27 -0.78 0.78", "P -1.00 -1.78 1.78", "P 2.10 -1.62 -1.10", "P 2.10 1.10 1.62", "In -2.67 -0.62 -2.99", "In -2.67 2.99 0.62", "In 0.97 3.01 -3.01", "In -2.38 -0.30 3.32", "In -2.38 -3.32 0.30", "In 0.62 -3.22 3.22"]}, {"method": "HSE06, with r²SCAN's change to the finer mesh in its energy", "charge": 1, "stable_for_fermi_levels_eV": null, "net_spin_μB": 1, "structure": "One O lies between the sites, with 1 Be at 1.48 Å and 1 P at 1.59 Å. One Be lies 0.54 Å from a 4-fold site of In, with 1 O at 1.48 Å and 2 P at 2.16 Å. A 4-fold site of P is empty, 2.90 Å from the O and 3.03 Å from the Be. Those two atoms are 1.48 Å apart. Its largest moments, in μB, are 0.35 on In and 0.15 on In.", "energy_eV": {"HSE06": 5699.842}, "of_which_Kumagai_Oba_correction_eV": 0.008}, {"method": "HSE06, with r²SCAN's change to the finer mesh in its energy", "charge": 0, "stable_for_fermi_levels_eV": [0.31, 1.35], "net_spin_μB": 0, "structure": "One O lies 0.58 Å from a 4-fold site of P, with 3 In at 2.17 to 2.18 Å. One Be lies 0.64 Å from a 4-fold site of In, with 3 P at 2.16 Å. Those two atoms are 3.78 Å apart.", "energy_eV": {"HSE06": 5699.626}, "of_which_Kumagai_Oba_correction_eV": 0, "nearest_atoms": ["O -1.09 -1.09 1.09", "Be 1.09 1.09 -1.09", "P 2.08 -0.55 -2.09", "P 2.08 2.09 0.55", "P -0.55 2.08 -2.08", "In 0.48 -2.15 2.15", "In -2.15 0.49 2.15", "In -2.15 -2.15 -0.49"], "next_state_found": {"method": "HSE06", "higher_by_eV": {"HSE06": 0.41}, "net_spin_μB": 0, "structure": "One O lies 0.63 Å from a 4-fold site of P, with 1 Be at 1.60 Å and 2 In at 2.25 Å. One Be lies 0.59 Å from a 4-fold site of In, with 1 O at 1.60 Å and 3 P at 2.29 to 2.48 Å. Those two atoms are 1.60 Å apart."}}, {"method": "HSE06, with r²SCAN's change to the finer mesh in its energy", "charge": -1, "stable_for_fermi_levels_eV": null, "net_spin_μB": 1, "structure": "One O lies 0.73 Å from a 4-fold site of P, with 1 Be at 1.59 Å and 2 In at 2.24 Å. One Be lies 0.50 Å from a 4-fold site of In, with 1 O at 1.59 Å and 3 P at 2.28 to 2.45 Å. Those two atoms are 1.59 Å apart. Its largest moments, in μB, are 0.33 on In and 0.11 on O.", "energy_eV": {"HSE06": 5701.467}, "of_which_Kumagai_Oba_correction_eV": 0.161}, {"method": "HSE06, with r²SCAN's change to the finer mesh in its energy", "charge": -2, "stable_for_fermi_levels_eV": null, "net_spin_μB": 0, "structure": "One O lies between the sites, with 1 Be at 1.50 Å and 1 In at 2.07 Å. One Be lies 0.70 Å from a 4-fold site of In, with 1 O at 1.50 Å and 3 P at 2.25 to 2.91 Å. A 4-fold site of P is empty, 1.03 Å from the O and 2.29 Å from the Be. Those two atoms are 1.50 Å apart. Of the host's other atoms, these have drawn together: In–In from 4.18 to 3.00 Å.", "energy_eV": {"HSE06": 5702.695}, "of_which_Kumagai_Oba_correction_eV": 0.492}], "search": {"charges_tried": [-4, -3, -2, -1, 0, 1, 2, 3, 4], "r2SCAN_relaxations_in_the_small_cell": 433, "r2SCAN_relaxations_in_the_main_cell": 46, "HSE06_relaxations": 15}, "host_crystal": {"lattice": "relaxed in r²SCAN", "primitive_cell_Å": ["2.9536 -2.9536 0.0000", "-2.9536 0.0000 -2.9536", "2.9536 2.9536 0.0000"], "atoms_Å": ["In 0.0000 0.0000 0.0000", "P 1.4768 -1.4768 -1.4768"], "static_permittivity_in_r2SCAN_xx_yy_zz": [12.7, 12.7, 12.7], "supercells": {"small": {"atoms": 64, "nearest_image_Å": 11.8}, "main": {"atoms": 216, "nearest_image_Å": 17.7, "matrix": [[-3, -6, -3], [-3, 0, 3], [-3, 0, -3]], "k_point": [0.23, -0.23, -0.25]}, "large": {"atoms": 512, "nearest_image_Å": 23.6}}}, "run_times": ["search of many r²SCAN relaxations, four at a time, in the small cell, 13 runs (64 atoms): 1,058 to 1,657 s each on 16 vCPUs (AMD EPYC).", "r²SCAN relaxation, in the main cell, 48 runs: 4 to 22 s each on one H100.", "HSE06 band edges, in the primitive cell (2 atoms): 10 s on 32 vCPUs (AMD EPYC).", "r²SCAN band edges, in the primitive cell, 2 runs (2 atoms): 5 to 24 s each on 32 vCPUs (AMD EPYC).", "HSE06 relaxation, in the main cell, 16 runs: 12 to 81 s each on one H100.", "r²SCAN single point, in the main cell on 2×2×2 k-points, 21 runs: 8 to 15 s each on one H100.", "r²SCAN single point, in the main cell, 9 runs: 4 to 6 s each on one H100.", "r²SCAN relaxation, in the large cell, 3 runs: 12 to 21 s each on one H100."]}